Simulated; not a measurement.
{"formula": "LiHgPO4", "space_group": "P-42_1m", "property": "lattice thermal conductivity", "of": {"temperature_K": 600}, "method": {"name": "the phonons' Boltzmann equation with three-phonon, four-phonon and isotope scattering, and wave-like tunnelling between branches, on forces from r²SCAN+rVV10", "program": "The DFT code, phono3py 4.13 and FourPhonon 1.3, with our own scripts for the force constants", "known_error": "In our test of r²SCAN near 300 K on 7 crystals with such strongly damped phonons, it was typically a factor of 1.4 from the measured value, and mostly too low."}, "notes": ["The conductivity is a mean over directions, for the perfect lattice as it is at 0 K, whether or not that survives to this temperature.", "The force constants were fitted to the forces in 100 randomly displaced supercells, with Born charges found by perturbation theory with r²SCAN.", "The strongest bonds set the cubic forces' share, which says little of a loosely held atom.", "The carriers' medians are weighted by the heat that each mode carries, and that of the free path needn't be the product of the other two. These medians follow whichever modes still carry the heat, so more scattering can raise them.", "The carriers' speed along a direction is only its part that way, and the figures that name no direction are of the mean.", "Branches are counted from the lowest at each wavevector.", "The phonons' mesh has 605 wavevectors, and a listed mode's share of the heat is that of all its equivalent wavevectors together. The modes nearest Γ also stand for the longer waves that the mesh misses, so their shares, and those of the lowest frequencies, depend on the mesh. The four-phonon rates are sampled at random, so the lifetime and share of a mode that is scattered mostly that way can be far off.", "Tunnelling between branches is in the conductivity, and is left out of the shares of the heat and of the medians.", "An element's sites are numbered in the order in which the structure lists them.", "Wavevectors q are in the reciprocal axes of the conventional cell.", "The values leave out spin–orbit coupling.", "The remaining notes are on the crystal's structure and ground state.", "The gap in r²SCAN+rVV10 is typically 20 to 30% too narrow, by our tests."], "caution": "Some of these results are doubtful; see the notes after them.", "values": {"conductivity_W_per_m_K": 2.2, "conductivity_by_axis_W_per_m_K": {"a": 2.8, "b": 2.8, "c": 1.1}, "isotopically_pure_conductivity_W_per_m_K": 2.2, "conductivity_in_100_nm_grains_W_per_m_K": 1.9, "conductivity_by_axis_within_one_100_nm_grain_W_per_m_K": {"a": 2.4, "b": 2.4, "c": 0.83}, "frequency_below_which_heat_is_carried_in_100_nm_grains_cm-1": {"50%": 58, "90%": 337}, "percent_of_heat_by_the_lowest_three_branches_in_100_nm_grains": 51, "lattice_thermal_diffusivity_mm2_per_s": 0.73, "isochoric_heat_capacity_MJ_per_m3_K": 3.03, "heat_carriers": {"median_free_path_nm": 7.3, "median_speed_km_per_s": 2.2, "median_lifetime_ps": 3.9, "percent_of_heat_capacity_that_carries_half_the_heat": 1.4}, "heat_carriers_along_the_best_direction": {"median_speed_km_per_s": 2.0, "median_lifetime_ps": 3.1, "percent_of_heat_capacity_that_carries_half_the_heat": 1.1}, "heat_carriers_along_the_worst_direction": {"median_speed_km_per_s": 1.4, "median_lifetime_ps": 17, "percent_of_heat_capacity_that_carries_half_the_heat": 0.06}, "frequency_below_which_heat_is_carried_cm-1": {"50%": 50, "90%": 191}, "percent_of_heat_by_frequency_cm-1": {"0 to 50": 51, "50 to 100": 25, "100 to 150": 12, "150 to 200": 2, "200 to 250": 1, "250 to 300": 0, "300 to 350": 2, "350 to 400": 4, "over 400": 3}, "percent_of_heat_by_branch": {"1": 26, "2": 21, "3": 12, "4": 2, "5": 13, "6": 7, "7 to 42": 20}, "modes_that_carry_the_most_heat": [{"branch": 1, "at": "q = (1/11, 0, 0)", "equivalent_wavevectors": 4, "frequency_cm-1": 14, "speed_km_per_s": 2.2, "lifetime_ps": 60, "percent_of_heat": 4.7}, {"branch": 3, "at": "q = (1/11, 0, 0)", "equivalent_wavevectors": 4, "frequency_cm-1": 32, "speed_km_per_s": 4.2, "lifetime_ps": 14, "percent_of_heat": 3.8}, {"branch": 2, "at": "q = (1/11, 0, 0)", "equivalent_wavevectors": 4, "frequency_cm-1": 21, "speed_km_per_s": 3.0, "lifetime_ps": 20, "percent_of_heat": 2.8}, {"branch": 2, "at": "q = (1/11, 0, 1/5)", "equivalent_wavevectors": 8, "frequency_cm-1": 27, "speed_km_per_s": 2.5, "lifetime_ps": 13, "percent_of_heat": 2.7}, {"branch": 1, "at": "q = (1/11, 0, 1/5)", "equivalent_wavevectors": 8, "frequency_cm-1": 21, "speed_km_per_s": 1.8, "lifetime_ps": 25, "percent_of_heat": 2.6}, {"branch": 3, "at": "q = (0, 0, 1/5)", "equivalent_wavevectors": 2, "frequency_cm-1": 32, "speed_km_per_s": 3.5, "lifetime_ps": 18, "percent_of_heat": 2.5}, {"branch": 2, "at": "q = (2/11, 1/11, 1/5)", "equivalent_wavevectors": 16, "frequency_cm-1": 37, "speed_km_per_s": 2.5, "lifetime_ps": 8.2, "percent_of_heat": 2.4}, {"branch": 2, "at": "q = (1/11, 1/11, 0)", "equivalent_wavevectors": 4, "frequency_cm-1": 22, "speed_km_per_s": 2.3, "lifetime_ps": 30, "percent_of_heat": 2.3}], "heat_capacity_weighted_anharmonic_linewidth_percent_of_frequency": 6.0, "that_linewidth_without_four_phonon_scattering_percent": 3.5, "cubic_forces_at_classical_thermal_displacements_percent_of_harmonic": 21, "four_phonon_percent_of_heat_carrying_phonons_scattering": 26, "tunnelling_percent_of_conductivity": 23}, "structure": {"cell": {"a": 4.599, "c": 7.983}, "sites": [["Li", "2a", 0, 0, 0], ["Hg", "2c", 0, 0.5, 0.3357], ["P", "2c", 0, 0.5, 0.7618], ["O", "4e", 0.1837, 0.6837, 0.6379], ["O", "4e", 0.3068, 0.8068, 0.1276]], "relaxed_in": "r²SCAN+rVV10", "starting_structure": "a measured one from the Crystallography Open Database"}, "ground_state": {"method": "r²SCAN+rVV10", "program": "dft", "energy_above_hull_meV_per_atom": 0, "magnetic_order": "none"}, "notes_on_the_results": {"notes": ["The conductivity would be 33% higher without four-phonon scattering, and 1% lower in the relaxation-time approximation.", "Our own correction for the longest sound waves, which phono3py's mesh samples poorly, gives 9% of the conductivity.", "The grains' walls are taken to scatter every phonon. The conductivity in grains includes 0.51 W/(m K) of tunnelling, which was calculated again with the walls' scattering added to the modes' widths. The values by axis within one grain include tunnelling.", "Tunnelling isn't calculated again for the mean values without four-phonon scattering and with one isotope of each element, but is held at 0.51 W/(m K).", "By the fitted force constants, the lowest optical mode at Γ is 54 cm⁻¹, moving the atoms mostly perpendicular to c, with 90% of its kinetic energy on Hg; and the lowest mode of the waves that double the cell, at Z, is 32 cm⁻¹, moving the atoms mostly perpendicular to c, with 74% of its kinetic energy on Hg and 15% on O (10% on O2). Under 40 cm⁻¹ the fit can be off by tens of cm⁻¹, and can hide a weak instability. A mode can be low because its atoms are heavy, so these shares needn't show which atom is held most loosely.", "At 600 K its phonons are strongly damped. Heat then also shifts their frequencies, which is left out, and can change the value by a third or more.", "A separate calculation of its harmonic spectrum, by frozen waves, found no imaginary mode at its own wavevectors."]}, "run_times": {"this_property": ["Drawing of randomly displaced supercells: 2 s on 4 vCPUs (AMD EPYC).", "r²SCAN+rVV10 single point, 26 runs: from 12 s (56 atoms, 4 k-points) to 18 s (42 atoms, 2×2×2 k-mesh) on 4 vCPUs (AMD EPYC), summing to 6.3 min.", "r²SCAN+rVV10 single point, 78 runs: from 5 s (42 atoms, 9 k-points) to 14 s (70 atoms, 2×2×2 k-mesh) on 16 vCPUs (AMD EPYC), summing to 13 min.", "r²SCAN DFPT permittivity and Born charges with their ground state (14 atoms, 75 k-points, further k-points of its own for the field's response): 14 s on 16 vCPUs (AMD EPYC).", "phono3py and FourPhonon, phonon Boltzmann transport with three-phonon scattering and randomly sampled four-phonon processes, after a fit of force constants to given forces (14 atoms, 605 three-phonon q-points): 3.3 min on 16 vCPUs (AMD EPYC).", "Together these used 4.7 vCPU-hours."]}}